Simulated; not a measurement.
{"formula": "Mg2V3O8", "space_group": "P6_3mc", "property": "spontaneous polarisation and its reversal", "method": {"name": "r²SCAN+U (U = 1 eV on V), with a search for a non-polar structure from which the Berry phase could be followed, at 0 K", "program": "The DFT code, with our own scripts for that search", "known_error": "The error of these figures isn't known, since our tests against measurement counted no such run."}, "notes": ["References were sought only in the crystal's primitive cell. An antipolar order that needs a larger cell wasn't tried, and could lie far lower, even below the crystal.", "The remaining notes are on the crystal's structure and ground state.", "r²SCAN+U can choose the wrong magnetic order, or give one to a crystal that really has none.", "A U can give moments to a compound with one d electron that really has none, as it does the metal SrVO₃, and VO₂, whose ions really pair."], "caution": "Some of these results are doubtful; see the notes after them.", "values": {"spontaneous_polarisation_μC_per_cm2": null, "switching_barrier_upper_bound_meV_per_atom": null, "polar_well_depth_upper_bound_meV_per_atom": null, "ideal_switching_field_upper_bound_MV_per_cm": null}, "structure": {"cell": {"a": 5.808, "c": 9.378}, "sites": [["Mg", "2b", "1/3", "2/3", 0], ["Mg", "2b", "1/3", "2/3", 0.4034], ["V", "6c", 0.1617, 0.8383, 0.6792], ["O", "2a", 0, 0, 0.067], ["O", "2b", "1/3", "2/3", 0.7903], ["O", "6c", 0.1641, 0.8359, 0.2765], ["O", "6c", 0.4823, 0.5177, 0.5597]], "relaxed_in": "r²SCAN+U (U = 1 eV on V)", "starting_structure": "a calculated one from the Materials Project"}, "ground_state": {"method": "r²SCAN+U", "program": "dft", "energy_above_hull_meV_per_atom": 53, "magnetic_order": "ferromagnetic", "kind_of_order_is_decided_in_this_method": false}, "notes_on_the_results": {"notes": ["No polarisation or barrier is given. The reference is a non-polar structure halfway to the reversed crystal, but a point on the way to it came out with no gap, or one under 0.15 eV, which in a magnet may be a failing of the calculation. Each atom is taken straight to a nearby place of its kind in the reversed copy, so routes on which a group turns far, and most on which layers slide, aren't tried.", "Relaxed with its symmetry held, the reference has space group C2/c, and came out 167 meV per atom above the crystal.", "With its own axes and origin, it has a = 7.44 Å, b = 9.794 Å, c = 9.771 Å and beta = 100.89°, with Mg at 8f (0.0946, 0.1408, 0.0296), V at 4e (0, 0.6563, 0.25), V at 8f (0.1905, 0.0722, 0.7682), O at 8f (0.064, 0.016, 0.3793), O at 8f (0.088, 0.2218, 0.6426), O at 8f (0.1842, 0.3197, 0.1129) and O at 8f (0.1904, 0.4499, 0.829).", "Another reference, in space group P6_3/mmc, lies 770 meV per atom above the crystal. It gives no polarisation, since it came out with no gap, or one under 0.15 eV, which in a magnet may be a failing of the calculation.", "The lowest reference did relax, but we give no depth for the polar well where a calculation on its route failed or is in doubt.", "With a U this crystal's electrons have several states, which weren't searched again in the reference. That could therefore lie lower, so its energy, the well's depth and the field aren't given as values. Where a reference slides back into the crystal, it is relaxed again from a symmetric filling of the orbitals, which can leave it tens of meV per atom too high.", "The remaining notes are on the crystal's structure and ground state.", "Another structure of this formula, one from the Materials Project in space group P31c, lies 10 meV per atom below the crystal.", "The magnetic order is undecided, since the lowest states are too close to rank with confidence."]}, "run_times": {"this_property": ["r²SCAN+U relaxation, 4 runs (26 atoms, spin-polarised): from 32 s (75 k-points, 9 steps) to 2.1 min (60 k-points, 14 steps) on 16 vCPUs (AMD EPYC), summing to 4.0 min.", "r²SCAN+U single point, 2 runs (26 atoms, spin-polarised): 49 s (448 k-points) and 51 s (120 k-points) on 16 vCPUs (AMD EPYC).", "r²SCAN+U single point with band energies, 2 runs (26 atoms, 120 k-points, spin-polarised): 74 s (bands at 53 k-points) and 93 s (bands at 120 k-points) on 16 vCPUs (AMD EPYC).", "r²SCAN+U single point with Berry-phase polarisation, 6 runs (26 atoms, 75 k-points, spin-polarised): 2.2 to 3.0 min each on 16 vCPUs (AMD EPYC), summing to 16 min.", "r²SCAN+U single point with Berry-phase polarisation, stopped by an error, 2 runs (26 atoms, 75 k-points, spin-polarised): 2.9 to 3.0 min each on 16 vCPUs (AMD EPYC).", "Together these used 8.0 vCPU-hours."]}}